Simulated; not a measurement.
{"formula": "Sn5TeSe4", "space_group": "C2/m", "property": "electric field gradients and quadrupole couplings", "method": {"name": "r²SCAN+rVV10", "program": "dft", "known_error": "In our tests on 74 crystals, 83 quadrupole couplings of various elements lay typically 10% from the measured ones, and within 25% four times in five, though small ones can be far off."}, "notes": ["The gradients are for atoms at rest. Vzz is the tensor's principal value of largest size. A site's number counts its element's sites in the structure's order.", "Spin–orbit coupling is left out, which can move the gradients at and beside Sn and Te. In our tests it moved some heavy elements' by next to nothing, and Bi's in Bi₂Se₃ by over half.", "The remaining notes are on the crystal's structure and ground state.", "The ground state's two gaps alone don't show whether spin–orbit coupling has inverted the bands."], "caution": "The crystal's structure or ground state is in some doubt; see the notes after the results.", "structure": {"cell": {"a": 14.183, "b": 4.281, "c": 10.487, "beta": 119.41}, "sites": [["Sn", "2a", 0, 0, 0], ["Sn", "4i", 0.2036, 0, 0.8088], ["Sn", "4i", 0.3947, 0, 0.6088], ["Te", "2c", 0, 0, 0.5], ["Se", "4i", 0.2032, 0, 0.2926], ["Se", "4i", 0.4067, 0, 0.1067]], "relaxed_in": "r²SCAN+rVV10", "starting_structure": "a calculated one from the Alexandria database"}, "values": {"sites": {"Sn1": {"Vzz_1e21_V_per_m2": 0.27, "asymmetry": 0.75}, "Sn2": {"Vzz_1e21_V_per_m2": -1.92, "asymmetry": 0.05}, "Sn3": {"Vzz_1e21_V_per_m2": 1.75, "asymmetry": 0.05}, "Te": {"Vzz_1e21_V_per_m2": -4.81, "asymmetry": 0.74}, "Se1": {"Vzz_1e21_V_per_m2": -2.79, "asymmetry": 0.52, "Vzz_axis": "at 70° to its shortest bond (to Sn)"}, "Se2": {"Vzz_1e21_V_per_m2": 2.36, "asymmetry": 0.78, "Vzz_axis": "at 24° to its shortest bond (to Sn)"}}}, "ground_state": {"method": "r²SCAN+rVV10", "program": "dft", "energy_above_hull_meV_per_atom": 40, "magnetic_order": "none"}, "notes_on_the_results": {"notes": ["By Löwdin's projections, Se1's p orbital along the axis of Vzz holds 1.52 electrons, and the two across it 1.49 each on average; Se2's p orbital along the axis of Vzz holds 1.48 electrons, and the two across it 1.51 each on average. These counts move charge from anions to cations, so they compare only between sites with like neighbours, and to about 0.03 electron. In our tests an imbalance of under 0.2 electron followed the gradient poorly.", "The remaining notes are on the crystal's structure and ground state.", "The ground state's bands, in r²SCAN+rVV10, touch or overlap only slightly, and that functional can close a real gap."]}, "run_times": {"this_property": ["r²SCAN+rVV10 single point with electric field gradients (10 atoms, 144 k-points): 11 s on 16 vCPUs (AMD EPYC).", "r²SCAN+rVV10 single point (10 atoms, 144 k-points): 12 s on 16 vCPUs (AMD EPYC).", "Together these used 6.1 vCPU-minutes."]}}